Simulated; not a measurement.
{"formula": "Sr5Ge2Sb2", "space_group": "Cmce", "property": "electric field gradients and quadrupole couplings", "method": {"name": "r²SCAN+rVV10", "program": "dft", "known_error": "In our tests on 74 crystals, none a known magnet or with a U, 83 quadrupole couplings lay typically 10% from the measured ones, but small ones can be far off, and in four salts with nearly degenerate d orbitals Fe's Mössbauer splittings were mostly 1.6 to 3 times too large."}, "notes": ["The gradients are for atoms at rest. Vzz is the tensor's principal value of largest size. A coupling is the size of eQVzz/h, for the isotope's tabulated quadrupole moment Q (Stone, IAEA, INDC(NDS)-0833, 2021). A site's number counts its element's sites in the structure's order.", "Spin–orbit coupling is left out, which can move the gradients at and beside Sb. In our tests it moved some heavy elements' by next to nothing, and Bi's in Bi₂Se₃ by over half.", "The gradients are those of the magnetic state, whose order, uneven filling of the orbitals or slight distortion can give a site a gradient or an asymmetry that the structure's symmetry forbids. Where it makes a site's atoms differ, the largest is given. An NQR line leaves out the hyperfine field of that order, which would split it.", "The remaining notes are on the crystal's structure and ground state.", "r²SCAN+rVV10 can choose the wrong magnetic order, or give one to a crystal that really has none."], "caution": "Some of these results are doubtful; see the notes after them.", "structure": {"cell": {"a": 16.777, "b": 8.518, "c": 8.523}, "sites": [["Sr", "4a", 0, 0, 0], ["Sr", "16g", 0.142, 0.1713, 0.331], ["Ge", "8f", 0, 0.1018, 0.6019], ["Sb", "8d", 0.1981, 0, 0]], "relaxed_in": "r²SCAN+rVV10", "starting_structure": "a calculated one from the Alexandria database"}, "values": {"sites": {"Sr1": {"Vzz_1e21_V_per_m2": -7.81, "asymmetry": 0.14, "isotope": "87Sr", "quadrupole_coupling_size_MHz": 57.6, "highest_NQR_line_MHz": 9.58}, "Sr2": {"Vzz_1e21_V_per_m2": -4.99, "asymmetry": 0.1, "isotope": "87Sr", "quadrupole_coupling_size_MHz": 36.8, "highest_NQR_line_MHz": 6.13}, "Ge": {"Vzz_1e21_V_per_m2": 1.19, "asymmetry": 0.53, "isotope": "73Ge", "quadrupole_coupling_size_MHz": 5.66, "highest_NQR_line_MHz": 0.921}, "Sb": {"Vzz_1e21_V_per_m2": 2.32, "asymmetry": 0.98, "isotope": "121Sb", "quadrupole_coupling_size_MHz": 30.4, "highest_NQR_line_MHz": 8.08}}}, "ground_state": {"method": "r²SCAN+rVV10", "program": "dft", "energy_above_hull_meV_per_atom": 66, "magnetic_order": "antiferromagnetic"}, "notes_on_the_results": {"notes": ["By Löwdin's projections, Sb's p orbital along the axis of Vzz holds 1.33 electrons, and the two across it 1.34 each on average. These counts move charge from anions to cations, so they compare only between sites with like neighbours, and to about 0.03 electron. In our tests an imbalance of under 0.2 electron followed the gradient poorly.", "Where the asymmetry is near 1, Vzz's sign and axis say little.", "The remaining notes are on the crystal's structure and ground state.", "The ground state's band edges weren't searched for again with spin–orbit coupling, so its gap with that may be too wide.", "In r²SCAN+rVV10, a gap as narrow as this crystal's is often half the real one, or less."]}, "run_times": {"this_property": ["r²SCAN+rVV10 single point with electric field gradients (36 atoms, 72 k-points, spin-polarised): 2.5 min on 16 vCPUs (Intel Xeon).", "r²SCAN+rVV10 single point (36 atoms, 72 k-points, spin-polarised): 6.3 min on 16 vCPUs (Intel Xeon).", "Together these used 2.4 vCPU-hours."]}}